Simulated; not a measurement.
{"title": "On β-ZrF₄(100) with one added ZrF₄ unit, one Zr atom takes 4 C₂H₅ in exchange for the surface's halide", "sort": "ligand exchange", "process": "A model of a step in thermal atomic layer etching. Materials and reagents are varied systematically, so this pair needn't be a known or workable etch.", "surface": "β-ZrF₄(100) with one added ZrF₄ unit. The reacting atom is the added Zr. As prepared it has 6 F as neighbours, of which 2 F are terminal. But the starting surface here is a rebuilt form that a search found, 0.06 eV below the prepared one in r²SCAN+rVV10, in which the Zr atom has 6 F as neighbours.", "notation": "Each energy is that of its equation's right side less the left, so it's negative where energy is released. What isn't in square brackets is a gas.", "series": [{"series": "On fluorides and fluorinated surfaces, a metal atom takes 4 C₂H₅ in exchange for the surface's halide", "what_changes": "the surface", "here": "β-ZrF₄(100) with one added ZrF₄ unit"}, {"series": "On surfaces of ZrF₄, a metal atom takes 4 C₂H₅ in exchange for the surface's halide", "what_changes": "the face or the site", "here": "β-ZrF₄(100) with one added ZrF₄ unit"}, {"series": "On β-ZrF₄(100) with one added ZrF₄ unit, one Zr atom takes 4 of an anionic ligand in exchange for the surface's halide", "what_changes": "the ligand", "here": "C₂H₅"}, {"series": "On β-ZrF₄(100) with one added ZrF₄ unit, one Zr atom takes one C₂H₅ after another", "what_changes": "their number", "here": 4}, {"series": "On fluorides and fluorinated surfaces, a metal atom takes as many C₂H₅ as its valence", "what_changes": "the surface", "here": "β-ZrF₄(100) with one added ZrF₄ unit"}], "method": {"slab": "The slab was cut from the crystal, at r²SCAN+rVV10's lattice, as a stoichiometric and nonpolar one whose ending the learned potential PET-MAD chose. Both its sides were relaxed in r²SCAN+rVV10 before its lowest atoms were held. One formula unit was then put on top, in the lowest place that the potential found, as a model of a rough surface. A search with that potential then led to a lower form of its top, which DFT confirmed and relaxed. For this record DFT relaxed all but the 54 held atoms of the slab's 165 (Zr₃₃F₁₃₂), in a periodic cell of 12.59 by 12.59 Å at 75° (1.54 nm²) that is 35 Å high.", "dft": "Plane-wave PAW DFT in our DFT code, with a cutoff of 570 eV (around which the plane waves fade out), the Γ point alone, Gaussian smearing of 0.02 eV and a dipole correction. Each gas is one molecule in a box, at the same cutoff. Structures were converged on r²SCAN+rVV10's own forces, to 0.03 eV/Å unless a doubt says otherwise, by our optimiser, in which a learned potential only chooses the next point. Each energy is then a single point with a search for lower electronic states, magnetic ones included. The values in HSE06-D3(BJ), rev-vdW-DF2, RPBE and ωB97M-V are such single points on r²SCAN+rVV10's structures, and not those methods' own minima or saddles. RPBE has no dispersion term, so can put a state that dispersion binds, as it does a large adsorbed molecule, far too high.", "search": "Each changed surface was searched with the potential PET-MAD-S 1.6, learned from r²SCAN without spin, with D3(BJ) added, in 480 to 672 relaxations from random starts, short hot dynamics, ligands placed anew and hops of anions. Only forms in which every ligand is whole and bonded to the reacting atom, and no other metal atom has moved by over 1.6 Å, were counted. Those counts include a deeper search, from new starts and with more moves of anions, for the surface with 3 C₂H₅ on its Zr atom and 3 F fewer, the surface with 4 C₂H₅ on its Zr atom and 4 F fewer and the surface without its Zr atom and 4 F. For the surface with 4 C₂H₅ on its Zr atom and 4 F fewer, DFT also relaxed a form that was found from another start, or on the matching slab of Hf. The vacancy was also searched without the limit on moves, which gained 0.1 eV at most. More starts were then made from these states' forms and their relatives' (with other ligands, or more or fewer, on this slab or a like one), and most were first relaxed and ranked with a second learned potential. Such a start led DFT to the given form of [the starting surface], [the surface with 3 C₂H₅ on its Zr atom and 3 F fewer] and [the surface with 4 C₂H₅ on its Zr atom and 4 F fewer]. This record's counts and times leave out that ranking, and the starts that weren't kept. Molecules' shapes and spins were searched with the learned potential OrbMol-v2. DFT relaxed the lowest one or few of each, and its own lowest is given. A lower form may exist.", "crystal": "The bulk crystal is ZrF₄ in the space group C2/c, relaxed in r²SCAN+rVV10, with a 3×3×4 mesh of k-points."}, "known_errors": ["This sort missed our check against the temperatures at which chlorosilanes and TiCl₄ begin to etch fluoride powders, which tests only an order. Over 17 cases, the energy of an atom's whole removal from one flat face in r²SCAN+rVV10 put 28 of 38 like pairs (74%) in the measured order, where the mark was 75% and chance gives 50%. Those cases rest on seven slabs, and no other ligand or sort of surface was tested.", "A search with twice the effort and another seed led DFT to a form of one of the changed surfaces over 0.1 eV lower in 11 of 46 repeated cases (by up to 1.33 eV). Those repeats were made without any deeper search. On halides, slabs with 1.5 to 2.1 times the atoms changed 12 cases' energies by 0.076 eV on average (2.1% of their mean size), and by at most 0.22. VASP, on the same structures and where it found the same total moments, changed 26 cases' energies by 0.035 eV on average (1.3% of their mean size), and by at most 0.18. A finer k-mesh changed 24 cases' energies by 0.007 eV on average (0.2% of their mean size), and by at most 0.08.", "With two or more ligands on the atom, one search alone can miss a far lower form. ", "Molecules and crystals passed our check of the changes between like cases, against measured or tabulated enthalpies, which include the vibrations that these energies lack. r²SCAN+rVV10's mean errors, with their shares of the enthalpies' mean size, were 0.17 eV (5%) for 19 sublimations of halides, 0.10 eV (9%) for 13 gaseous dimers and adducts, 0.31 eV (33%) for 9 gas reactions that each exchange two to four F for Cl (half of it from InF₃ alone) and 0.33 eV (35%) for 4 reactions that form gaseous acetylacetonates. In the first two groups its values mostly lie above the enthalpies. On r²SCAN+rVV10's structures the four shares were 4, 8, 50 and 52% in HSE06-D3(BJ); 11, 10, 39 and 46% in rev-vdW-DF2; 43, 42, 41 and 53% in RPBE; 4, 5, 35 and 24% in ωB97M-V.", "Energies are electronic ones, extrapolated to no smearing, with no zero-point, thermal or entropy terms and no spin–orbit coupling. They hold for this slab and coverage, and the slab's size wasn't varied for this case.", "These are differences between minima. No barrier was calculated, nor any decomposition of the ligands, and each gas is the one written molecule, though some would condense or form larger ones."], "values": [{"quantity": "energy to take up the last ligand from its acid", "definition": "[the surface with 3 C₂H₅ on its Zr atom and 3 F fewer] + C₂H₆ → [the surface with 4 C₂H₅ on its Zr atom and 4 F fewer] + HF", "eV": {"r²SCAN+rVV10": 3.2, "HSE06-D3(BJ)": 3.06, "rev-vdW-DF2": 3.07, "RPBE": 3.28, "ωB97M-V": 3.2}, "agreement": "The 4 methods with dispersion agree on the sign, and span 0.14 eV, or 4% of r²SCAN+rVV10's value. RPBE, without dispersion, has the same sign as r²SCAN+rVV10."}, {"quantity": "energy for the atom to leave with its ligands", "definition": "[the surface with 4 C₂H₅ on its Zr atom and 4 F fewer] → [the surface without its Zr atom and 4 F] + Zr(C₂H₅)₄", "eV": {"r²SCAN+rVV10": 2.05, "HSE06-D3(BJ)": 1.79, "rev-vdW-DF2": 1.42, "RPBE": -1.0, "ωB97M-V": 2.02}, "agreement": "The 4 methods with dispersion agree on the sign, and span 0.63 eV, or 31% of r²SCAN+rVV10's value. RPBE, without dispersion, has the opposite sign to r²SCAN+rVV10."}, {"quantity": "energy for the atom to leave as its plain halide", "definition": "[the starting surface] → [the surface without its Zr atom and 4 F] + ZrF₄", "eV": {"r²SCAN+rVV10": 2.1, "HSE06-D3(BJ)": 1.54, "rev-vdW-DF2": 1.21, "RPBE": -0.87, "ωB97M-V": 2.12}, "agreement": "The 4 methods with dispersion agree on the sign, and span 0.91 eV, or 43% of r²SCAN+rVV10's value. RPBE, without dispersion, has the opposite sign to r²SCAN+rVV10."}, {"quantity": "energy of the whole removal from this site", "definition": "[the starting surface] + 4 C₂H₆ → [the surface without its Zr atom and 4 F] + Zr(C₂H₅)₄ + 4 HF", "eV": {"r²SCAN+rVV10": 12.39, "HSE06-D3(BJ)": 11.38, "rev-vdW-DF2": 11.3, "RPBE": 9.48, "ωB97M-V": 12.31}, "agreement": "The 4 methods with dispersion agree on the sign, and span 1.09 eV, or 9% of r²SCAN+rVV10's value. RPBE, without dispersion, has the same sign as r²SCAN+rVV10."}, {"quantity": "energy of the whole removal from the bulk crystal", "definition": "[one Zr atom's share of the bulk crystal] + 4 C₂H₆ → Zr(C₂H₅)₄ + 4 HF", "eV": {"r²SCAN+rVV10": 12.89, "HSE06-D3(BJ)": 12.13, "rev-vdW-DF2": 11.98, "RPBE": 10.73, "ωB97M-V": 12.81}, "agreement": "The 4 methods with dispersion agree on the sign, and span 0.91 eV, or 7% of r²SCAN+rVV10's value. RPBE, without dispersion, has the same sign as r²SCAN+rVV10."}, {"quantity": "energy to take up the last ligand from another reagent", "definition": "[the surface with 3 C₂H₅ on its Zr atom and 3 F fewer] + Zn(C₂H₅)₂ → [the surface with 4 C₂H₅ on its Zr atom and 4 F fewer] + ZnF(C₂H₅)", "eV": {"r²SCAN+rVV10": 1.89, "HSE06-D3(BJ)": 1.85, "rev-vdW-DF2": 1.81, "RPBE": 2.0, "ωB97M-V": 1.94}, "agreement": "The 4 methods with dispersion agree on the sign, and span 0.13 eV, or 7% of r²SCAN+rVV10's value. RPBE, without dispersion, has the same sign as r²SCAN+rVV10."}, {"quantity": "energy of the whole removal from this site by that reagent", "definition": "[the starting surface] + 4 Zn(C₂H₅)₂ → [the surface without its Zr atom and 4 F] + Zr(C₂H₅)₄ + 4 ZnF(C₂H₅)", "eV": {"r²SCAN+rVV10": 7.12, "HSE06-D3(BJ)": 6.51, "rev-vdW-DF2": 6.23, "RPBE": 4.35, "ωB97M-V": 7.26}, "agreement": "The 4 methods with dispersion agree on the sign, and span 1.03 eV, or 14% of r²SCAN+rVV10's value. RPBE, without dispersion, has the same sign as r²SCAN+rVV10."}], "notes": ["HSE06-D3(BJ), rev-vdW-DF2 and above all RPBE put the prepared surface below the rebuilt one, which shifts their values wherever only one side is rebuilt.", "In the search for the surface with 3 C₂H₅ on its Zr atom and 3 F fewer, the learned potential met a form 2.18 eV below the given one, in which a ligand broke up or bonded to another atom than a metal's, and which DFT didn't calculate. That potential is unreliable where electrons pass to such a metal: it put a hydride on ZrF₄ 2.2 eV lower with its H moved to an F, which in r²SCAN+rVV10 is 2.7 eV higher.", "With 3 C₂H₅, a form with a ligand on a neighbouring atom may lie lower.", "With 3 C₂H₅, a ligand is mainly bonded to a neighbouring Zr atom.", "In the search for the surface with 4 C₂H₅ on its Zr atom and 4 F fewer, the learned potential met a form 1.92 eV below the given one, in which a ligand broke up or bonded to another atom than a metal's, and which DFT didn't calculate. That potential is unreliable where electrons pass to such a metal: it put a hydride on ZrF₄ 2.2 eV lower with its H moved to an F, which in r²SCAN+rVV10 is 2.7 eV higher.", "With 4 C₂H₅, a form with a ligand on a neighbouring atom may lie lower.", "With 4 C₂H₅, the Zr atom has moved 2.1 Å from its place in the rebuilt surface."], "states": {"about": "All of these are r²SCAN+rVV10's, unless a key names another method. An atom's number is its place in the cell, and a bonded neighbour is any atom within about 1.3 times the sum of the covalent radii. A slab's gap and edges are those of the whole thin slab at its k-points, surface states and underside included, so they aren't the material's own. Where a molecule has no bound empty level, its LUMO is a state of its box. The dipole is the whole cell's, and is positive where its positive end is on top. Numbers differ from state to state. Positions are those of the reacting atom, its ligands and their bonded neighbours, or of the atoms around a vacancy, with the vacuum along +z.", "each": [{"state": "the starting surface", "formula": "Zr₃₃F₁₃₂", "other_starts_relaxed_by_dft_lie_higher_by_eV": [0.06], "bonded_neighbours_Å": {"Zr161": "F164 1.88, F146 2.00, F165 2.04, F162 2.07, F141 2.07, F163 2.08"}, "bonds_that_tie_it_to_the_surface_Å": {"Zr161": [2.0, 2.04, 2.07, 2.07, 2.08]}, "bader_charges_e": {"Zr161": 2.88}, "gap_eV": {"r²SCAN+rVV10": 5.35, "HSE06-D3(BJ)": 6.89}, "band_edges_from_the_vacuum_eV": {"r²SCAN+rVV10": {"highest_filled": -10.2, "lowest_empty": -4.84}, "HSE06-D3(BJ)": {"highest_filled": -11.37, "lowest_empty": -4.48}}, "dipole_e_Å": 0.36, "positions_Å": "F141 9.02 8.54 17.37; F146 10.94 7.50 18.76; Zr161 9.47 8.69 19.39; F162 7.69 9.72 19.18; F163 10.50 10.39 18.79; F164 9.75 8.88 21.24; F165 8.31 7.00 19.41"}, {"state": "the surface with 3 C₂H₅ on its Zr atom and 3 F fewer", "formula": "Zr₃₃C₆H₁₅F₁₂₉", "other_starts_relaxed_by_dft_lie_higher_by_eV": [0.65, 0.7, 0.78, 0.79], "bonded_neighbours_Å": {"Zr161": "F146 2.10, F162 2.17, F141 2.18, H174 2.18, H167 2.19, H179 2.31, C170 2.21, C163 2.21, C164 2.60, C171 2.60"}, "bonds_that_tie_it_to_the_surface_Å": {"Zr161": [2.1, 2.17, 2.18]}, "ligands'_bonds_to_metal_atoms_Å": ["C₂H₅: C163–Zr161 2.21, C164–Zr161 2.60, H167–Zr161 2.19", "C₂H₅: C170–Zr161 2.21, C171–Zr161 2.60, H174–Zr161 2.18", "C₂H₅: C177–Zr23 2.25, C177–Zr161 2.91"], "rise_from_its_starting_place_Å": 0.61, "bader_charges_e": {"Zr161": 2.35, "C163": -0.4, "C170": -0.36, "C177": -0.42, "sum over the ligands": -1.17}, "gap_eV": {"r²SCAN+rVV10": 2.08, "HSE06-D3(BJ)": 3.03}, "dipole_e_Å": 0.98}, {"state": "the surface with 4 C₂H₅ on its Zr atom and 4 F fewer", "formula": "Zr₃₃C₈H₂₀F₁₂₈", "other_starts_relaxed_by_dft_lie_higher_by_eV": [0.59, 1.04, 1.05, 1.26, 1.35], "bonded_neighbours_Å": {"Zr159": "F161 2.13, F141 2.15, F128 2.48, C176 2.23, C183 2.28, C162 2.37, C169 2.64, C163 2.82, H164 2.27, H171 2.27"}, "bonds_that_tie_it_to_the_surface_Å": {"Zr159": [2.13, 2.15, 2.48]}, "ligands'_bonds_to_metal_atoms_Å": ["C₂H₅: C162–Zr30 2.48, C162–Zr159 2.37", "C₂H₅: C169–Zr21 2.29, C169–Zr159 2.64", "C₂H₅: C176–Zr159 2.23", "C₂H₅: C183–Zr159 2.28"], "rise_from_its_starting_place_Å": 0.89, "bader_charges_e": {"Zr159": 2.35, "C162": -0.55, "C169": -0.51, "C176": -0.39, "C183": -0.43, "sum over the ligands": -1.87}, "gap_eV": {"r²SCAN+rVV10": 1.52, "HSE06-D3(BJ)": 2.49}, "band_edges_from_the_vacuum_eV": {"r²SCAN+rVV10": {"highest_filled": -5.82, "lowest_empty": -4.3}, "HSE06-D3(BJ)": {"highest_filled": -6.43, "lowest_empty": -3.94}}, "dipole_e_Å": 0.82, "positions_Å": "Zr21 6.01 9.76 17.89; Zr30 7.33 5.66 18.03; F128 6.38 7.74 18.15; F141 7.81 9.79 18.90; Zr159 7.59 8.15 20.28; F161 8.71 7.01 18.86; C162 6.63 5.99 20.39; C163 7.79 5.52 21.27; H164 5.99 6.70 20.95; H165 5.93 5.18 20.21; H166 8.60 6.27 21.39; H167 7.49 5.26 22.28; H168 8.29 4.66 20.82; C169 5.29 9.40 20.03; C170 4.05 8.63 19.56; H171 5.61 8.99 21.00; H172 5.04 10.44 20.29; H173 3.84 8.73 18.47; H174 4.17 7.55 19.71; H175 3.13 8.96 20.04; C176 9.65 8.79 20.85; C177 9.67 10.18 21.49; H178 10.18 8.81 19.89; H179 10.19 8.06 21.47; H180 10.67 10.61 21.47; H181 9.34 10.15 22.53; H182 9.02 10.89 20.96; C183 7.12 8.40 22.50; C184 5.89 7.86 23.23; H185 8.03 8.07 23.02; H186 7.14 9.50 22.57; H187 4.95 8.20 22.78; H188 5.87 6.76 23.21; H189 5.87 8.16 24.28"}, {"state": "C₂H₆", "formula": "C₂H₆", "bonded_neighbours_Å": {"H1": "C2 1.09"}, "bader_charges_e": {"H1": -0.02, "C2": 0.06}}, {"state": "HF", "formula": "HF", "bonded_neighbours_Å": {"H1": "F2 0.92"}, "bader_charges_e": {"H1": 0.72, "F2": -0.72}}, {"state": "the surface without its Zr atom and 4 F", "formula": "Zr₃₂F₁₂₈", "other_starts_relaxed_by_dft_lie_higher_by_eV": [0.28], "bonded_neighbours_Å": {"F141": "Zr21 1.88", "F160": "Zr23 1.87", "Zr21": "F141 1.88, F142 1.91, F114 2.12, F111 2.14, F127 2.17, F110 2.21, F128 2.25", "Zr30": "F147 1.87, F128 2.02, F117 2.04, F134 2.04, F139 2.05, F109 2.12", "Zr26": "F148 1.87, F118 2.07, F122 2.08, F120 2.08, F125 2.10, F126 2.15, F121 2.20", "Zr22": "8 F at 2.07 to 2.14"}, "gap_eV": {"r²SCAN+rVV10": 5.56, "HSE06-D3(BJ)": 7.06}, "dipole_e_Å": 0.02, "positions_Å": "Zr21 5.99 9.62 17.95; Zr22 8.85 8.41 15.14; Zr26 12.36 7.21 17.04; Zr30 7.30 5.73 17.91; F141 6.92 10.15 19.50; F160 11.33 11.30 18.92"}, {"state": "Zr(C₂H₅)₄", "formula": "ZrC₈H₂₀", "bonded_neighbours_Å": {"Zr1": "C9 2.22, C16 2.22, C23 2.23, C2 2.23"}, "bader_charges_e": {"Zr1": 2.15, "C2": -0.44, "C9": -0.45, "C16": -0.45, "C23": -0.44}, "homo_lumo_gap_eV": {"r²SCAN+rVV10": 4.09, "HSE06-D3(BJ)": 5.08}, "positions_Å": "Zr1 10.22 9.96 9.69; C2 10.23 9.70 7.47; C3 11.42 8.76 7.24; H4 10.33 10.62 6.88; H5 9.30 9.21 7.16; H6 12.38 9.26 7.43; H7 11.47 8.37 6.22; H8 11.40 7.89 7.90; C9 8.77 11.54 10.28; C10 7.38 10.92 10.13; H11 8.90 12.37 9.57; H12 8.92 11.96 11.28; H13 7.25 10.42 9.17; H14 6.57 11.66 10.20; H15 7.18 10.17 10.90; C16 9.57 8.04 10.60; C17 8.69 7.16 9.70; H18 10.47 7.49 10.92; H19 9.03 8.29 11.52; H20 9.22 6.86 8.78; H21 7.78 7.68 9.38; H22 8.37 6.23 10.19; C23 12.27 10.54 10.33; C24 12.64 11.75 9.46; H25 12.26 10.81 11.39; H26 13.01 9.74 10.22; H27 11.90 12.55 9.55; H28 12.70 11.49 8.40; H29 13.60 12.19 9.73"}, {"state": "ZrF₄", "formula": "ZrF₄", "bonded_neighbours_Å": {"Zr1": "F5 1.90, F3 1.90, F2 1.90, F4 1.90"}, "bader_charges_e": {"Zr1": 2.75, "F5": -0.69}}, {"state": "Zn(C₂H₅)₂", "formula": "ZnC₄H₁₀", "bonded_neighbours_Å": {"Zn1": "C2 1.93, C9 1.93"}, "bader_charges_e": {"Zn1": 0.78, "C9": -0.31}}, {"state": "ZnF(C₂H₅)", "formula": "ZnC₂H₅F", "bonded_neighbours_Å": {"Zn1": "F2 1.74, C3 1.90"}, "bader_charges_e": {"Zn1": 0.99, "F2": -0.72, "C3": -0.27}}]}, "run_times": ["r²SCAN+rVV10 relaxation in our DFT code, with the learned potential PET-MAD choosing the steps, 18 runs (160 to 189 atoms): 61 to 1,539 s each on 16 vCPUs (AMD EPYC, AMD EPYC 9755, Intel Xeon).", "r²SCAN+rVV10 single point in our DFT code, with a search for lower electronic states, 18 runs (160 to 189 atoms): 142 to 988 s each on 16 vCPUs (AMD EPYC, AMD EPYC 9755, Intel Xeon, Intel Xeon 6975P-C).", "search for low forms with the learned potential PET-MAD and D3(BJ), 11 runs (160 to 189 atoms): 2,182 to 11,512 s each on 16 vCPUs (AMD EPYC, Intel Xeon).", "search for low forms with the learned potential PET-MAD and D3(BJ) (165 atoms): 3,458 s on 32 vCPUs (AMD EPYC).", "rev-vdW-DF2 single point in our DFT code, with a search for lower electronic states, 5 runs (160 to 189 atoms): 96 to 225 s each on 16 vCPUs (AMD EPYC, AMD EPYC 9755).", "RPBE single point in our DFT code, with a search for lower electronic states, 5 runs (160 to 189 atoms): 77 to 208 s each on 16 vCPUs (AMD EPYC, AMD EPYC 9755).", "HSE06-D3(BJ) single point in our DFT code, with a search for lower electronic states, 3 runs (165 to 189 atoms): 23 to 27 s each on one H100.", "ωB97M-V single point in our DFT code, with a search for lower electronic states, 3 runs (165 to 189 atoms): 72 to 81 s each on one H100.", "search for a molecule's low forms with the learned potential OrbMol-v2, 6 runs (2 to 29 atoms): 11 to 229 s each on 8 vCPUs (AMD EPYC, Intel Xeon).", "r²SCAN+rVV10 relaxation of a molecule in our DFT code, with the learned potential OrbMol-v2 choosing the steps, 6 runs (2 to 29 atoms): 12 to 119 s each on 16 vCPUs (AMD EPYC).", "r²SCAN+rVV10 single point of a molecule in our DFT code, with a search for lower electronic states, 5 runs (2 to 15 atoms): 32 to 51 s each on 8 vCPUs (AMD EPYC).", "rev-vdW-DF2 single point of a molecule in our DFT code, with a search for lower electronic states, 5 runs (2 to 15 atoms): 18 to 36 s each on 8 vCPUs (AMD EPYC).", "RPBE single point of a molecule in our DFT code, with a search for lower electronic states, 5 runs (2 to 15 atoms): 9 to 18 s each on 8 vCPUs (AMD EPYC).", "HSE06-D3(BJ) single point of a molecule in our DFT code, with a search for lower electronic states, 2 runs (2 to 8 atoms): 19 to 24 s each on 8 vCPUs (AMD EPYC).", "ωB97M-V single point of a molecule in our DFT code, with a search for lower electronic states, 2 runs (2 to 8 atoms): 65 to 66 s each on 8 vCPUs (AMD EPYC).", "HSE06-D3(BJ) single point in our DFT code, with a search for lower electronic states, 2 runs (160 atoms): 21 to 22 s each on one H200.", "ωB97M-V single point in our DFT code, with a search for lower electronic states, 2 runs (160 atoms): 59 to 61 s each on one H200.", "r²SCAN+rVV10 single point of a molecule in our DFT code, with a search for lower electronic states (29 atoms): 80 s on 16 vCPUs (AMD EPYC).", "rev-vdW-DF2 single point of a molecule in our DFT code, with a search for lower electronic states (29 atoms): 58 s on 16 vCPUs (Intel Xeon).", "RPBE single point of a molecule in our DFT code, with a search for lower electronic states (29 atoms): 38 s on 16 vCPUs (AMD EPYC).", "HSE06-D3(BJ) single point of a molecule in our DFT code, with a search for lower electronic states (29 atoms): 106 s on 16 vCPUs (AMD EPYC).", "ωB97M-V single point of a molecule in our DFT code, with a search for lower electronic states (29 atoms): 311 s on 16 vCPUs (AMD EPYC).", "HSE06-D3(BJ) single point of a molecule in our DFT code, with a search for lower electronic states, 3 runs (5 to 15 atoms): 10 to 13 s each on one H200.", "ωB97M-V single point of a molecule in our DFT code, with a search for lower electronic states, 3 runs (5 to 15 atoms): 14 to 20 s each on one H200.", "r²SCAN+rVV10 single point of the bulk crystal in our DFT code, with a search for lower electronic states (30 atoms): 18 s on 16 vCPUs (AMD EPYC).", "rev-vdW-DF2 single point of the bulk crystal in our DFT code, with a search for lower electronic states (30 atoms): 11 s on 16 vCPUs (AMD EPYC).", "RPBE single point of the bulk crystal in our DFT code, with a search for lower electronic states (30 atoms): 10 s on 16 vCPUs (AMD EPYC).", "HSE06-D3(BJ) single point of the bulk crystal in our DFT code, with a search for lower electronic states (30 atoms): 23 s on one H200.", "ωB97M-V single point of the bulk crystal in our DFT code, with a search for lower electronic states (30 atoms): 36 s on one H200."]}